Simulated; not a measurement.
{"formula": "ZrIr3Al2", "space_group": "P4/mmm", "property": "orbital make-up of the electronic states", "method": {"name": "r²SCAN, with Löwdin's projections of the states", "program": "our DFT code", "known_error": "In our tests on 61 crystals, our DFT code and VASP agreed within 0.05 eV on a centre and 1 point on a share nine times in ten, but another choice of orbitals often changes a share by 10 to 60% of itself, and typically moves a centre by 0.1 eV, or by 0.3 for an early metal's d and 0.7 for a metal's p."}, "notes": ["Our DFT code projects the states on free atoms' orbitals, made orthogonal by Löwdin's method, and our own script averages over energy, so counts and shares are approximate.", "A shell's centre is the mean energy of the middle 80% of its filled states, over all its element's atoms, and its marks are the means around their 10% and 90% points. Its count includes its share of the bonds, so a formally empty shell has one too.", "Energies are from the Fermi level, and states are counted down to −12 eV, or −17 for Zr 4d and Al 3p. A shell may have gaps between its marks, so its centre is a mean and needn't be a level. Weight in a distant band can pull a mark far out, and the centre too.", "Densities of states are of both spins, and are converged to about 5%, except beside narrow peaks and in dips. Those at the Fermi level are averaged over about 0.1 eV, so beside a steep edge they take in its tail.", "The rest of the states lies in shells that aren't named, such as most elements' outer s, or in no orbital, as between the atoms. Most metals' empty p shells aren't projected on, so their neighbours' counts and shares take in part of that weight.", "These states are calculated without spin–orbit coupling, which would split Ir 5d."], "values": {"filled_shells": {"Zr 4d": {"electrons_per_atom": 3.0, "centre_eV": -2.79, "lower_mark_eV": -5.1, "upper_mark_eV": -0.5}, "Ir 5d": {"electrons_per_atom": 8.1, "centre_eV": -3.17, "lower_mark_eV": -5.6, "upper_mark_eV": -1.3}, "Al 3p": {"electrons_per_atom": 2.2, "centre_eV": -4.72, "lower_mark_eV": -8.4, "upper_mark_eV": -1.3}}, "states_at_the_fermi_level_per_eV_per_atom": 0.27, "mean_states_per_eV_per_atom_in_ranges_from_the_fermi_level": {"−1.5 to 0 eV": 0.55, "−0.3 to 0 eV": 0.28, "0 to 0.3 eV": 0.33, "0 to 1.5 eV": 0.33}, "shares_at_the_fermi_level_percent": {"Ir 5d": 41, "Zr 4d": 37, "Al 3p": 12, "the rest": 11}, "states_at_the_fermi_level_per_eV_per_atom_of_its_element": {"Zr 4d": 0.6, "Ir 5d": 0.22, "Al 3p": 0.099}}, "structure": {"cell": {"a": 2.978, "c": 10.005}, "sites": [["Zr", "1a", 0, 0, 0], ["Ir", "1d", 0.5, 0.5, 0.5], ["Ir", "2h", 0.5, 0.5, 0.196], ["Al", "2g", 0, 0, 0.3452]], "relaxed_in": "r²SCAN", "starting_structure": "a calculated one from the Alexandria database"}, "ground_state": {"method": "r²SCAN", "program": "our DFT code", "energy_above_hull_meV_per_atom": 10, "magnetic_order": "none"}, "notes_on_the_results": {"notes": ["Within 1.5 eV of the Fermi level the density of states, per eV and atom and averaged over about 0.1 eV, is highest (0.89) at the lower end of that range. Within 1.5 eV of the Fermi level it is lowest (0.23) at +0.90 eV."]}, "run_times": {"this_property": ["Our DFT code, r²SCAN single point with density of states (6 atoms, 576 k-points, 3,388-point k-mesh for the density of states): 34 s on 4 vCPUs (AMD EPYC)."]}}